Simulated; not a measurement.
{"formula": "CuFeO2", "space_group": "R-3m", "property": "relaxed structure and ground state", "method": {"name": "vdW-DF3-opt2", "program": "VASP 6.6.1", "in_general": "The crystal is relaxed with density functional theory in VASP, a plane-wave PAW code, using vdW-DF3-opt2, a nonlocal van der Waals functional, with spin. DFT starts from a learned potential's guess (PET-MAD or PET-OMat) where that lies near the starting structure, and from the starting structure too where the guess goes far. A few collinear magnetic orders are tried wherever a moment survives, and the relaxation keeps the starting symmetry unless such an order lowers it. All this is at 0 K, for perfectly ordered crystals, without zero-point energy, spin–orbit coupling or a Hubbard U. VASP gives the energies, forces and stresses, and our own optimiser moves the atoms and the cell, with the stress corrected for the finite cutoff.", "caveats": ["This functional's exchange is a GGA's, which makes a magnetic insulator's gap far too narrow, or closes it. In our test rev-vdW-DF2 gave NiCl₂ 1.0 eV, where HSE06 gave 4.2.", "The ground state's runs didn't search the filling of the open d or f shell, so a state of lower energy, perhaps with a gap, may have been missed."]}, "notes": ["This functional's exchange is a GGA's, which makes a magnetic insulator's gap far too narrow, or closes it. In our test rev-vdW-DF2 gave NiCl₂ 1.0 eV, where HSE06 gave 4.2."], "structure": {"cell": {"a": 2.803, "c": 17.352}, "sites": [["Cu", "3a", 0, 0, 0], ["Fe", "3b", 0, 0, 0.5], ["O", "6c", 0, 0, 0.1073]], "relaxed_in": "vdW-DF3-opt2", "starting_structure": "a measured one from the Crystallography Open Database", "before_relaxation": {"space_group": "R-3m", "cell": {"a": 3.035, "c": 17.166}, "sites": [["Cu", "3a", 0, 0, 0], ["Fe", "3b", 0, 0, 0.5], ["O", "6c", 0, 0, 0.104]]}}, "values": {"volume_Å3_per_atom": 9.84, "density_g_per_cm3": 6.39, "formation_energy_eV_per_atom": -1.106, "band_gap_eV": 0.0, "magnetic_order": "ferromagnetic", "net_spin_moment_μB_per_formula_unit": 1.0, "largest_atomic_spin_moment_μB": 0.9}, "measured": ["Measured at an unlisted temperature: a = 3.035 Å and c = 17.166 Å (Solid State Sciences 5, 1239, 2003; COD 1533117). The relaxed volume is 13.8% smaller. In the measured cell, the relaxed fractional coordinates put every atom within 0.06 Å of its measured place."], "notes_on_the_results": {"notes": ["Relaxed CuFeO₂: space group R-3m, 4 atoms in the primitive cell, 9.84 Å³ per atom, 6.39 g/cm³", "Neighbours: Cu has 2 O at 1.86 Å (180° apart) and 6 Cu at 2.80 Å. Fe has 6 O at 1.92 Å [FeO₆ octahedron, angles 86 to 94°]. O has 1 Cu at 1.86 Å and 3 Fe at 1.92 Å. The shortest Fe–Fe distance is 2.80 Å and Cu–Fe 3.31 Å.", "Formation energy: −1.106 eV per atom, from fcc Cu (space group Fm-3m), ferromagnetic bcc Fe (space group Im-3m) and O₂ molecules.", "Magnetism: ferromagnetic, with a net moment of 1.00 μB per formula unit (μ₀M = 0.296 T). The moments within atomic spheres, whose radii are about 0.4 of each atom's shortest bond and so grow with it, are Fe 0.90 μB.", "This is the lowest state found from 27 collinear starts. On one structure close to the final one, rougher runs with fewer k-points give the states these energies in meV per Fe, by the share of Fe–Fe pairs that are opposed: parallel, 0; none at 2.80 Å and all at 5.99 Å, +6.9; 2/3 at 2.80 Å and 2/3 at 5.99 Å, +73; 2/3 at 2.80 Å and 1/3 at 5.99 Å, +75. With each relaxed and with the full k-points, the best other state lies 7.1 meV per Fe higher.", "The Fe ions lie on a symmetry axis with their d level partly filled. Uniform strains that split it led to no clearly lower state, but no run started from a Jahn–Teller distortion that alternates from ion to ion. So vdW-DF3-opt2 could have missed a gap that needs such a distortion, or an order of the orbitals or charges.", "Band gap (vdW-DF3-opt2): none, so it is a metal. The density of states at the Fermi level, averaged over about 0.1 eV, is 0.95 per eV per atom. Its spin polarisation is 100%, in favour of the minority spin. It is a half-metal: the majority spin has a gap of 0.68 eV, with the Fermi level 0.53 eV above the gap's lower edge."]}, "run_times": {"this_calculation": ["VASP, vdW-DF3-opt2 single point, 31 runs: from 13 s (4 atoms, 338 k-points, light settings) to 4.0 min (8 atoms, 1,568 k-points, spin-polarised) on 16 vCPUs, summing to 34 min.", "VASP, vdW-DF3-opt2 single point, 6 runs (16 atoms, spin-polarised, light settings): from 2.1 min (108 k-points) to 13 min (400 k-points) on 32 vCPUs, summing to 29 min.", "The learned potential PET-OMat, finite-difference Hessian to precondition DFT's relaxation, 10 runs: from 7 s (4 atoms) to 12 s (8 atoms) on 4 vCPUs, summing to 92 s.", "VASP, vdW-DF3-opt2 relaxation, 9 runs: from 84 s (4 atoms, 578 k-points, 3 steps) to 10 min (8 atoms, 540 k-points, spin-polarised, 3 steps) on 16 vCPUs (AMD EPYC), summing to 53 min.", "VASP, vdW-DF3-opt2 relaxation (16 atoms, 120 k-points, spin-polarised, 4 steps): 12 min on 32 vCPUs (Intel Xeon).", "VASP, vdW-DF3-opt2 single point with band energies (4 atoms, 3,136 k-points, bands at 291 k-points, spin-polarised): 2.9 min on 16 vCPUs (AMD EPYC).", "Together these used 46 vCPU-hours."]}}